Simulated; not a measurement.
{"material": "InAs/Zn₀.₈₇₅Mg₀.₁₂₅Te on InAs(110)", "family": "junctions between semiconductors of different families", "design": {"substrate": "InAs", "face": "110", "first": "InAs", "second": "Zn0.875Mg0.125Te"}, "junction": "InAs/Zn₀.₈₇₅Mg₀.₁₂₅Te on InAs(110)", "substrate": "InAs", "face": "110", "method": "VASP. Each layer is strained to the substrate's lattice and relaxed in r²SCAN+rVV10. Its band edges are HSE06's, plus the shift that spin–orbit coupling gives the valence edge in r²SCAN. A superlattice of the two, relaxed in r²SCAN, lines them up. An alloy's conduction edge is the centre of its lowest unfolded valley. Its valence edge comes from the centre of its cell's three top levels, split again by the standard three-band formula, with its parents' calculated splitting under this strain and the cell's own strength of spin–orbit coupling.", "check_against_measurements": {"summary": "Against 14 measured junctions between families, the barrier for holes missed by 0.38 eV on average and by up to 0.75. Ten have germanium or its tin alloy as one side, six of them from one laboratory, and all ten steps came out too large in size. Only two join a III–V to a II–VI, and both came out about 0.2 eV too small. The other two, with silicon and copper chloride, came out 0.6 eV too small, and silicon-rich layers were left out of these rules after that was seen. Ten were measured on (001), where the offset depends on the interface's make-up, and all were calculated on (110). Barriers for electrons missed by 0.34 on average, their changes were no better than predicting none, and the gaps weren't scored.", "properties": {"barrier for holes": {"bar": "missed, with values 0.38 eV off on average against a bar of 0.34, though its error in a change is 0.17 where predicting no change has 0.49", "least_change_taken_as_resolved": "0.65 eV"}}, "failed": {"barrier for electrons": "an error in a change of 0.34 eV, against a bar of 0.17 and 0.33 for predicting no change"}}, "limits": "The atoms are at rest and the interfaces abrupt. Each layer is taken as coherent and uniform, whether or not it could be grown so. This method's gaps are mostly too small, by up to about 0.3 eV in cubic III–V compounds, 0.5 in cubic II–VI ones and 0.9 in ZnO, so it can close a narrow gap that is really open. Real interfaces between families mix and dope each other, which is left out. Against the centre of the top levels in cells of 256 atoms, in r²SCAN without spin–orbit coupling, an alloy's valence edge was mostly within 0.04 eV, but up to 0.12 too low in alloys of very unlike anions, whose highest, partly localised level lay up to 0.18 above it. The small cell also mixes the valleys, so the conduction edge can lie 0.3 eV above the cell's lowest level, and is then uncertain by about 0.1.", "definition": "A barrier is the step in energy that a carrier meets in passing from the first layer into the second, as the mean of the superlattice's two interfaces. For electrons it is the second layer's conduction edge less the first's, and for holes the first layer's valence edge less the second's.", "barriers_eV": {"HSE06": {"electrons": 1.558, "holes": 0.326}, "HSE06 with spin–orbit coupling": {"electrons": 1.558, "holes": 0.171}}, "alignment_as_calculated": "of type I, with both carriers in the first layer, though its smaller barrier is near enough to zero for the method's error to change the type", "first_layer": {"material": "InAs", "cell": "four atoms", "unstrained_a_by_Vegards_law_A": 6.086, "mean_strain_in_plane_percent": 0.0, "strain_along_growth_axis_percent": -0.0, "mean_tensile_stress_in_plane_GPa": -0.0, "mean_bond_lengths_A": {"In–As": 2.635}, "band_gap_eV": {"HSE06": 0.407, "HSE06 with spin–orbit coupling": 0.3}, "HSE06_valleys_above_conduction_edge_eV": {"Γ": [-0.0], "L": [1.19, 1.19, 1.19, 1.19], "X": [1.74, 1.74, 1.74], "Δ": [1.8, 1.8, 1.8]}, "r2SCAN_splitting_of_top_two_valence_bands_eV": 0.0, "structure_before_relaxing": {"cell_A": [[4.303, 0.0, 0.0], [0.0, 6.086, 0.0], [0.0, 0.0, 4.303]], "symbols": ["In", "As", "In", "As"], "positions_A": [[0.0, 0.0, 1.076], [0.0, 1.522, 3.228], [2.152, 3.043, 3.228], [2.152, 4.564, 1.076]]}, "structure_after_relaxing": {"cell_A": [[4.303, 0.0, 0.0], [0.0, 6.086, 0.0], [0.0, 0.0, 4.303]], "symbols": ["In", "As", "In", "As"], "positions_A": [[0.0, 0.0, 1.076], [0.0, 1.522, 3.228], [2.152, 3.043, 3.228], [2.152, 4.564, 1.076]]}}, "second_layer": {"material": "Zn0.875Mg0.125Te", "cell": "one special quasirandom structure of 32 atoms", "unstrained_a_by_Vegards_law_A": 6.132, "mean_strain_in_plane_percent": -0.75, "strain_along_growth_axis_percent": 0.59, "mean_tensile_stress_in_plane_GPa": -0.7, "mean_bond_lengths_A": {"Mg–Te": 2.738, "Zn–Te": 2.635}, "band_gap_eV": {"HSE06": 2.291, "HSE06 with spin–orbit coupling": 2.029}, "HSE06_valleys_above_conduction_edge_eV": {"Γ": [0.0], "L": [0.5, 0.5, 0.39, 0.39], "Δ": [0.71, 0.71, 0.63], "X": [0.7, 0.73, 0.63]}, "splitting_of_top_two_valence_bands_from_its_parents_under_this_strain_eV": 0.055, "small_cells_own_highest_level_above_the_valence_edge_eV": -0.0, "structure_before_relaxing": {"cell_A": [[8.607, 0.0, 0.0], [0.0, 12.172, 0.0], [0.0, 0.0, 8.711]], "symbols": ["Zn", "Te", "Zn", "Te", "Zn", "Te", "Zn", "Te", "Zn", "Te", "Zn", "Te", "Zn", "Te", "Zn", "Te", "Zn", "Te", "Zn", "Te", "Mg", "Te", "Zn", "Te", "Zn", "Te", "Zn", "Te", "Zn", "Te", "Mg", "Te"], "positions_A": [[0.0, 0.0, 1.089], [0.0, 1.522, 3.267], [2.152, 3.043, 3.267], [2.152, 4.564, 1.089], [0.0, 0.0, 5.445], [0.0, 1.522, 7.622], [2.152, 3.043, 7.622], [2.152, 4.564, 5.445], [0.0, 6.086, 1.089], [0.0, 7.608, 3.267], [2.152, 9.129, 3.267], [2.152, 10.65, 1.089], [0.0, 6.086, 5.445], [0.0, 7.608, 7.622], [2.152, 9.129, 7.622], [2.152, 10.65, 5.445], [4.303, 0.0, 1.089], [4.303, 1.522, 3.267], [6.455, 3.043, 3.267], [6.455, 4.564, 1.089], [4.303, 0.0, 5.445], [4.303, 1.522, 7.622], [6.455, 3.043, 7.622], [6.455, 4.564, 5.445], [4.303, 6.086, 1.089], [4.303, 7.608, 3.267], [6.455, 9.129, 3.267], [6.455, 10.65, 1.089], [4.303, 6.086, 5.445], [4.303, 7.608, 7.622], [6.455, 9.129, 7.622], [6.455, 10.65, 5.445]]}, "structure_after_relaxing": {"cell_A": [[8.607, 0.0, 0.0], [0.0, 12.172, 0.0], [0.0, 0.0, 8.723]], "symbols": ["Zn", "Te", "Zn", "Te", "Zn", "Te", "Zn", "Te", "Zn", "Te", "Zn", "Te", "Zn", "Te", "Zn", "Te", "Zn", "Te", "Zn", "Te", "Mg", "Te", "Zn", "Te", "Zn", "Te", "Zn", "Te", "Zn", "Te", "Mg", "Te"], "positions_A": [[0.015, 0.029, 1.109], [0.009, 1.538, 3.274], [2.137, 3.067, 3.257], [2.139, 4.554, 1.101], [0.024, 0.027, 5.441], [-0.004, 1.516, 7.636], [2.133, 3.063, 7.651], [2.149, 4.527, 5.443], [0.017, 6.073, 1.11], [-0.0, 7.583, 3.262], [2.14, 9.119, 3.259], [2.149, 10.643, 1.093], [0.017, 6.063, 5.43], [0.074, 7.507, 7.637], [2.143, 9.112, 7.653], [2.092, 10.579, 5.458], [4.282, 0.027, 1.103], [4.302, 1.607, 3.193], [6.474, 3.084, 3.257], [6.465, 4.585, 1.093], [4.292, 0.047, 5.434], [4.303, 1.584, 7.708], [6.469, 3.078, 7.652], [6.454, 4.559, 5.453], [4.282, 6.069, 1.11], [4.299, 7.596, 3.272], [6.462, 9.114, 3.246], [6.451, 10.708, 1.154], [4.281, 6.065, 5.436], [4.237, 7.527, 7.635], [6.475, 9.111, 7.636], [6.523, 10.646, 5.372]]}}, "superlattice_before_relaxing": {"cell_A": [[8.607, 0.0, 0.0], [0.0, 12.172, 0.0], [0.0, 0.0, 34.66]], "symbols": ["In", "As", "In", "As", "In", "As", "In", "As", "In", "As", "In", "As", "In", "As", "In", "As", "In", "As", "In", "As", "In", "As", "In", "As", "In", "As", "In", "As", "In", "As", "In", "As", "In", "As", "In", "As", "In", "As", "In", "As", "In", "As", "In", "As", "In", "As", "In", "As", "In", "As", "In", "As", "In", "As", "In", "As", "In", "As", "In", "As", "In", "As", "In", "As", "Zn", "Te", "Zn", "Te", "Zn", "Te", "Zn", "Te", "Zn", "Te", "Zn", "Te", "Zn", "Te", "Zn", "Te", "Zn", "Te", "Zn", "Te", "Mg", "Te", "Zn", "Te", "Zn", "Te", "Zn", "Te", "Zn", "Te", "Mg", "Te", "Zn", "Te", "Zn", "Te", "Zn", "Te", "Zn", "Te", "Zn", "Te", "Zn", "Te", "Zn", "Te", "Zn", "Te", "Zn", "Te", "Zn", "Te", "Mg", "Te", "Zn", "Te", "Zn", "Te", "Zn", "Te", "Zn", "Te", "Mg", "Te"], "positions_A": [[8.607, 0.0, 1.076], [8.607, 1.522, 3.228], [2.152, 3.043, 3.228], [2.152, 4.564, 1.076], [8.607, 0.0, 5.379], [8.607, 1.522, 7.531], [2.152, 3.043, 7.531], [2.152, 4.564, 5.379], [8.607, 0.0, 9.683], [8.607, 1.522, 11.834], [2.152, 3.043, 11.834], [2.152, 4.564, 9.683], [8.607, 0.0, 13.986], [8.607, 1.522, 16.138], [2.152, 3.043, 16.138], [2.152, 4.564, 13.986], [8.607, 6.086, 1.076], [8.607, 7.608, 3.228], [2.152, 9.129, 3.228], [2.152, 10.65, 1.076], [8.607, 6.086, 5.379], [8.607, 7.608, 7.531], [2.152, 9.129, 7.531], [2.152, 10.65, 5.379], [8.607, 6.086, 9.683], [8.607, 7.608, 11.834], [2.152, 9.129, 11.834], [2.152, 10.65, 9.683], [8.607, 6.086, 13.986], [8.607, 7.608, 16.138], [2.152, 9.129, 16.138], [2.152, 10.65, 13.986], [4.303, 0.0, 1.076], [4.303, 1.522, 3.228], [6.455, 3.043, 3.228], [6.455, 4.564, 1.076], [4.303, 0.0, 5.379], [4.303, 1.522, 7.531], [6.455, 3.043, 7.531], [6.455, 4.564, 5.379], [4.303, 0.0, 9.683], [4.303, 1.522, 11.834], [6.455, 3.043, 11.834], [6.455, 4.564, 9.683], [4.303, 0.0, 13.986], [4.303, 1.522, 16.138], [6.455, 3.043, 16.138], [6.455, 4.564, 13.986], [4.303, 6.086, 1.076], [4.303, 7.608, 3.228], [6.455, 9.129, 3.228], [6.455, 10.65, 1.076], [4.303, 6.086, 5.379], [4.303, 7.608, 7.531], [6.455, 9.129, 7.531], [6.455, 10.65, 5.379], [4.303, 6.086, 9.683], [4.303, 7.608, 11.834], [6.455, 9.129, 11.834], [6.455, 10.65, 9.683], [4.303, 6.086, 13.986], [4.303, 7.608, 16.138], [6.455, 9.129, 16.138], [6.455, 10.65, 13.986], [0.015, 0.029, 18.322], [0.009, 1.538, 20.488], [2.137, 3.067, 20.471], [2.139, 4.554, 18.315], [0.024, 0.027, 22.655], [8.603, 1.516, 24.85], [2.133, 3.063, 24.865], [2.149, 4.527, 22.657], [0.017, 6.073, 18.324], [8.607, 7.583, 20.476], [2.14, 9.119, 20.473], [2.149, 10.643, 18.306], [0.017, 6.063, 22.644], [0.074, 7.507, 24.851], [2.143, 9.112, 24.866], [2.092, 10.579, 22.672], [4.282, 0.027, 18.317], [4.302, 1.607, 20.407], [6.474, 3.084, 20.47], [6.465, 4.585, 18.307], [4.292, 0.047, 22.648], [4.303, 1.584, 24.922], [6.469, 3.078, 24.865], [6.454, 4.559, 22.667], [4.282, 6.069, 18.324], [4.299, 7.596, 20.486], [6.462, 9.114, 20.46], [6.451, 10.708, 18.368], [4.281, 6.065, 22.65], [4.237, 7.527, 24.849], [6.475, 9.111, 24.85], [6.523, 10.646, 22.586], [0.015, 0.029, 27.045], [0.009, 1.538, 29.211], [2.137, 3.067, 29.194], [2.139, 4.554, 27.038], [0.024, 0.027, 31.378], [8.603, 1.516, 33.573], [2.133, 3.063, 33.588], [2.149, 4.527, 31.38], [0.017, 6.073, 27.047], [8.607, 7.583, 29.199], [2.14, 9.119, 29.196], [2.149, 10.643, 27.029], [0.017, 6.063, 31.367], [0.074, 7.507, 33.574], [2.143, 9.112, 33.589], [2.092, 10.579, 31.395], [4.282, 0.027, 27.04], [4.302, 1.607, 29.13], [6.474, 3.084, 29.193], [6.465, 4.585, 27.03], [4.292, 0.047, 31.371], [4.303, 1.584, 33.645], [6.469, 3.078, 33.588], [6.454, 4.559, 31.39], [4.282, 6.069, 27.047], [4.299, 7.596, 29.209], [6.462, 9.114, 29.183], [6.451, 10.708, 27.091], [4.281, 6.065, 31.373], [4.237, 7.527, 33.572], [6.475, 9.111, 33.573], [6.523, 10.646, 31.309]]}, "superlattice_after_relaxing": {"cell_A": [[8.607, 0.0, 0.0], [0.0, 12.172, 0.0], [0.0, 0.0, 34.66]], "symbols": ["In", "As", "In", "As", "In", "As", "In", "As", "In", "As", "In", "As", "In", "As", "In", "As", "In", "As", "In", "As", "In", "As", "In", "As", "In", "As", "In", "As", "In", "As", "In", "As", "In", "As", "In", "As", "In", "As", "In", "As", "In", "As", "In", "As", "In", "As", "In", "As", "In", "As", "In", "As", "In", "As", "In", "As", "In", "As", "In", "As", "In", "As", "In", "As", "Zn", "Te", "Zn", "Te", "Zn", "Te", "Zn", "Te", "Zn", "Te", "Zn", "Te", "Zn", "Te", "Zn", "Te", "Zn", "Te", "Zn", "Te", "Mg", "Te", "Zn", "Te", "Zn", "Te", "Zn", "Te", "Zn", "Te", "Mg", "Te", "Zn", "Te", "Zn", "Te", "Zn", "Te", "Zn", "Te", "Zn", "Te", "Zn", "Te", "Zn", "Te", "Zn", "Te", "Zn", "Te", "Zn", "Te", "Mg", "Te", "Zn", "Te", "Zn", "Te", "Zn", "Te", "Zn", "Te", "Mg", "Te"], "positions_A": [[8.613, -0.084, 1.185], [8.61, 1.508, 3.266], [2.149, 3.028, 3.224], [2.141, 4.478, 1.034], [8.604, -0.032, 5.407], [8.605, 1.495, 7.553], [2.147, 3.02, 7.531], [2.148, 4.546, 5.382], [8.605, -0.025, 9.709], [8.606, 1.489, 11.867], [2.149, 3.015, 11.832], [2.148, 4.538, 9.685], [8.607, -0.019, 14.038], [8.609, 1.446, 16.225], [2.152, 2.935, 16.048], [2.151, 4.543, 13.979], [8.612, 5.971, 1.213], [8.602, 7.601, 3.263], [2.152, 9.116, 3.189], [2.149, 10.58, 0.996], [8.601, 6.065, 5.407], [8.603, 7.581, 7.558], [2.148, 9.101, 7.527], [2.149, 10.615, 5.368], [8.604, 6.058, 9.709], [8.606, 7.572, 11.864], [2.15, 9.097, 11.831], [2.149, 10.621, 9.683], [8.607, 6.066, 14.035], [8.608, 7.548, 16.208], [2.156, 9.03, 16.052], [2.152, 10.63, 13.976], [4.291, -0.089, 1.226], [4.295, 1.51, 3.293], [6.452, 3.022, 3.198], [6.462, 4.494, 1.015], [4.299, -0.032, 5.425], [4.299, 1.499, 7.561], [6.453, 3.018, 7.525], [6.452, 4.536, 5.367], [4.299, -0.027, 9.708], [4.301, 1.494, 11.856], [6.455, 3.015, 11.831], [6.453, 4.536, 9.682], [4.303, -0.019, 14.016], [4.303, 1.446, 16.195], [6.457, 2.935, 16.057], [6.456, 4.541, 13.983], [4.294, 5.961, 1.185], [4.303, 7.589, 3.245], [6.45, 9.127, 3.227], [6.451, 10.626, 1.078], [4.302, 6.065, 5.4], [4.301, 7.58, 7.555], [6.452, 9.101, 7.548], [6.451, 10.619, 5.4], [4.3, 6.058, 9.708], [4.302, 7.572, 11.867], [6.454, 9.096, 11.832], [6.452, 10.626, 9.693], [4.303, 6.065, 14.04], [4.306, 7.54, 16.22], [6.454, 9.03, 16.04], [6.455, 10.632, 13.97], [0.008, 0.096, 18.239], [0.01, 1.567, 20.456], [2.144, 3.103, 20.467], [2.15, 4.649, 18.335], [0.028, 0.069, 22.628], [8.609, 1.55, 24.831], [2.14, 3.1, 24.862], [2.154, 4.564, 22.653], [0.007, 6.19, 18.21], [8.61, 7.605, 20.451], [2.145, 9.132, 20.494], [2.155, 10.711, 18.369], [0.017, 6.098, 22.621], [0.06, 7.553, 24.824], [2.144, 9.136, 24.862], [2.093, 10.616, 22.674], [4.301, 0.091, 18.197], [4.304, 1.625, 20.353], [6.471, 3.101, 20.487], [6.466, 4.647, 18.347], [4.287, 0.081, 22.614], [4.303, 1.605, 24.9], [6.467, 3.102, 24.864], [6.456, 4.589, 22.669], [4.305, 6.188, 18.231], [4.306, 7.625, 20.469], [6.467, 9.133, 20.449], [6.458, 10.717, 18.339], [4.289, 6.102, 22.629], [4.246, 7.569, 24.824], [6.467, 9.169, 24.832], [6.523, 10.691, 22.559], [0.021, 0.053, 27.019], [0.012, 1.566, 29.184], [2.143, 3.1, 29.193], [2.143, 4.593, 27.032], [0.027, 0.039, 31.336], [8.605, 1.577, 33.503], [2.131, 3.157, 33.66], [2.153, 4.553, 31.384], [0.015, 6.113, 27.013], [8.607, 7.61, 29.177], [2.144, 9.137, 29.196], [2.151, 10.665, 27.026], [0.017, 6.079, 31.333], [0.069, 7.566, 33.52], [2.142, 9.195, 33.658], [2.093, 10.596, 31.395], [4.282, 0.049, 27.024], [4.298, 1.622, 29.126], [6.468, 3.101, 29.194], [6.466, 4.612, 27.026], [4.289, 0.056, 31.368], [4.302, 1.643, 33.616], [6.471, 3.161, 33.65], [6.455, 4.579, 31.388], [4.291, 6.107, 27.014], [4.304, 7.624, 29.182], [6.463, 9.14, 29.183], [6.455, 10.737, 27.086], [4.287, 6.084, 31.331], [4.237, 7.589, 33.503], [6.469, 9.191, 33.629], [6.522, 10.665, 31.316]]}, "run_times": ["r²SCAN+rVV10 relaxation of a strained layer in VASP, 2 runs (4 to 32 atoms): 54 to 2,280 s each on 16 vCPUs (AMD EPYC).", "r²SCAN and HSE06 levels of a strained layer in VASP, 2 runs (4 to 32 atoms): 94 to 2,726 s each on 16 vCPUs (AMD EPYC).", "r²SCAN levels of a strained layer, without and with spin–orbit coupling, in VASP, 2 runs (4 to 32 atoms): 46 to 1,415 s each on 16 vCPUs (AMD EPYC).", "r²SCAN relaxation of the superlattice in VASP (128 atoms): 2,540 s on 60 vCPUs (AMD EPYC)."]}